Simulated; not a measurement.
{"formula": "KNaBiCl6", "space_group": "P312", "property": "magnetic ground state among collinear orders", "method": {"name": "r²SCAN+rVV10", "program": "dft", "known_error": "On insulators without a U in our tests, it told rightly whether a magnet has a net moment or is an antiferromagnet in 124 of 135, missed measured ordered moments by 0.4 μB on average, and gave an order to 9 of 22 that really have none. Its competing phases and elements may have used any of our builds. Put on one zero, their energies agreed within 0.13 meV per atom in nine of ten, but about one magnetic run in fifty ended in another state."}, "notes": ["The moments are spins alone, and a site's is that within a sphere whose radius is about 0.4 of its atom's shortest bond.", "The values leave out spin–orbit coupling."], "caution": "Some of these results are doubtful; see the notes after them.", "structure": {"cell": {"a": 6.975, "c": 6.508}, "sites": [["K", "1a", 0, 0, 0], ["Na", "1d", "1/3", "2/3", 0.5], ["Bi", "1f", "2/3", "1/3", 0.5], ["Cl", "6l", 0.3747, 0.0157, 0.2678]], "relaxed_in": "r²SCAN+rVV10", "starting_structure": "a calculated one from the Alexandria database"}, "values": {"magnetic_order": "antiferromagnetic", "kind_of_order_is_decided_in_this_method": true, "net_moment_μB_per_formula_unit": 0.0, "site_moments_μB": {"Bi": [0.13, -0.13], "Cl": [0.12, -0.12]}, "list_of_orders": [{"order": "the ground state's order (spins opposed in all of the Cl–Cl pairs at 3.95 Å and none at 3.99 Å)", "energy_meV_per_magnetic_atom": -0.7}, {"order": "spins opposed in none of the Cl–Cl pairs at 3.95 Å and 2/3 at 3.99 Å", "energy_meV_per_magnetic_atom": -0.3}, {"order": "spins opposed in all of the Cl–Cl pairs at 3.95 Å and 2/3 at 3.99 Å", "energy_meV_per_magnetic_atom": -0.3}, {"order": "parallel spins", "energy_meV_per_magnetic_atom": 0}]}, "ground_state": {"method": "r²SCAN+rVV10", "program": "dft", "energy_above_hull_meV_per_atom": 84}, "notes_on_the_results": {"notes": ["By their coarse meshes of k-points, the list's energies can be several meV off.", "Spins are parallel out to 3.86 Å, and opposed in all of the Cl–Cl pairs at 3.95 Å and in none at 3.99 Å. Each spin is spread over several atoms or lies between them. The spin density's absolute value adds up to 1.10 μB per formula unit, and the moments within atomic spheres, without their signs, to 0.84. The state that counts as parallel spins has a net moment of 1.00 μB per formula unit.", "This is the lowest state found from eight collinear starts. The list's distances and energies, per Bi or Cl atom, are from rougher runs with fewer k-points, on the structure relaxed from parallel spins. With the full k-points, and relaxed only where that promised a gain, this state lies 0.7 meV per Bi or Cl atom below parallel spins. Relaxing this order promised next to no gain, so its structure is the one to which the parallel start relaxed. The list leaves out the starts that lost their opposed spins, or that were compared only on other k-points. In the list, the state at 0 is a metal. On the structure relaxed from parallel spins, this order lies 0.7 meV per Bi or Cl atom below them with the full k-points, and 0.7 below them with a finer mesh.", "In r²SCAN+rVV10, a gap as narrow as this crystal's is often half the real one, or less.", "By the formula's charges, its Bi has a partly filled s shell, so in the real crystal those ions may split into two valences, and have no moments. In our tests the lowest forms of BaBiO₃, SrBiO₃ and BiO₂ had two Bi sites and no moments."]}}